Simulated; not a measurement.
{"fragment": "Si", "formula": "Si", "covered_by": "Si*, 21 in the cell, or 16.9 a nm²", "face": "tetragonal MoSi₂(112)", "about": "Part of a network of reactions for the thermal atomic layer deposition of MoSi2 on itself. The slab was cut from the crystal at rev-vdW-DF2's lattice (a = 3.215, c = 7.867 Å), and is 8.3 Å thick, with its lowest 57% of atoms held and Si outermost. In rev-vdW-DF2 it had the lowest surface energy of 19 endings of 9 low-index faces that aren't polar, each in its smallest cell, at chemical potentials midway between those of the film's equilibria with its two neighbouring solids. In rev-vdW-DF2's tests of this slab with Cl, CO and an adatom, a finer k-mesh than the energies' moved an energy of adsorption by up to 0.02 eV (1.8%), a wider cell (where the site was the same) by 0.03 eV (2.3%), and more held layers by 0.09 eV (7.4%), where the percentages are of those energies' mean size. Its outer atoms shift off their symmetric places, in patterns that lie within 0.02 eV a cell of one another. The film is taken to be this form of the crystal, though it may grow in another, or be amorphous.", "method": "Plane-wave PAW DFT in our DFT code. rev-vdW-DF2 made the structures and vibrations, from starts that learned potentials proposed, and r²SCAN+rVV10, optB88-vdW and RPBE are single points on those structures. optB88-vdW is close kin to rev-vdW-DF2, so their agreement shows little. RPBE has no dispersion, so it binds large fragments too weakly, to the slab and to each other. A star marks what is adsorbed. Energies are electronic, with no zero-point energy unless they say so. PET-MAD ran with D3 dispersion. The slab is Mo24Si60, with its lowest 48 atoms held, in a cell of 1.24 nm² by 25 Å, with a dipole correction. Its k-mesh is 2×2 shifted for structures and 3×3 for energies, which are extrapolated from a Gaussian smearing of 0.2 eV. Each energy had a search for lower electronic states. rev-vdW-DF2's also tested for a magnet, and the other methods have spin only where it found one. In a bond or a structure the slab's atoms are marked (s) and the layer's (l), and z is from the slab's highest atom under the layer alone. Atoms count as bonded within 1.22 times the sum of their covalent radii plus 0.1 Å, and hollows of different stacking aren't told apart. Wavenumbers are with the slab held still, so by the reduced mass the stretch of a bond to one of its atoms is too low, by up to about half where that atom is much the lighter. The layer is held still too, so the stretch of a heavy atom's bond to one of its light atoms can be several times too low. The layer serves as the surface. Its atoms stay near their places in the lowest arrangement found in which all touch the slab, and none of the slab's moves by over about 1.8 Å. Each energy is taken against that layer alone. Whatever the equation names is added to the whole layer. Whether such a layer would form, or last at a process's temperature, isn't tested here.", "the_layer_alone_in_rev-vdW-DF2": {"copies_by_their_bonds": {"Si to 1 Si": 10, "Si to 1 Mo and 2 Si": 5, "Si to 1 Mo and 3 Si": 2, "no bond to the slab": 2, "Si to 1 Mo and 1 Si": 1, "Si to 1 Mo and 4 Si": 1}, "contacts_of_bonding_length_between_copies": {"Si–Si": 33}, "it_rebuilds_the_face": "It moves atoms of the slab by up to about 1.6 Å."}, "known_errors": ["Against 9 binding energies of H, O and small molecules on Ru, Rh and Ir, derived from measurements, the mean absolute error was 0.33 eV (29% of the mean size) in rev-vdW-DF2, 0.49 (43%) in r²SCAN+rVV10, 0.33 (29%) in optB88-vdW and 0.29 (25%) in RPBE. In rev-vdW-DF2, all of them were too strong. RPBE's error is mostly that of NH₃ and two alkanes, which it binds too weakly or not at all. In rev-vdW-DF2, 7 differences between them of over 0.2 eV (0.61 on average) were 25% off, and 100% had the right sign. So rev-vdW-DF2 missed our pass mark (0.2 eV and 25%, with differences under 50% off and 85% right in sign). Trends between faces are barely tested. No measured case had a halogen, a precursor or a large ligand, or was on Mo or a compound.", "No measured case had B, Si, P, a bare cluster or a C–C scission, and the error in an energy of formation grows with each atom.", "That check is of clean faces. Among spectators only two values were checked, water's binding among O on Ru and CO's barrier to burning among O on Rh (with 0.44 of a layer, against the measured 0.5), and the mean absolute error was 0.18 eV (20% of the mean size) in rev-vdW-DF2, 0.33 (37%) in r²SCAN+rVV10, 0.18 (21%) in optB88-vdW and 0.27 (30%) in RPBE. These are too few for a pass.", "A lower arrangement may exist. A fragment that is no step's reactant has seldom had such a start.", "Of 161 random states and tops on covered faces, a search twice as long from another seed found one lower by over 0.1 eV for 29 (18%), by 1.12 eV at most, and only a higher one for 25. It found one for 1 of the 2 that had none.", "In 14 random cases with no spin in the narrower cells, VASP's r²SCAN+rVV10 gave the saddles' heights over their two ends within 0.008 eV of this program's on average (1.0% of their mean size), and 0.04 eV at worst."], "search": "The learned potential PET-MAD relaxed 32 starts. Another learned potential relaxed the lowest again, with more starts. DFT relaxed 4 of the proposed structures.", "reaction": "SiH4(g) → Si* + 2 H2(g)", "its_energy_eV": {"covered": {"rev-vdW-DF2": -0.1, "r²SCAN+rVV10": 0.01, "optB88-vdW": -0.04, "RPBE": 0.18, "range": "0.28 eV, of values near zero (0.11 eV without RPBE)", "signs": "differ, but only by RPBE's"}, "clean": {"rev-vdW-DF2": -0.19, "r²SCAN+rVV10": -0.07, "optB88-vdW": -0.02, "RPBE": 0.02}}, "rise_from_the_clean_face_eV": {"rev-vdW-DF2": 0.08, "r²SCAN+rVV10": 0.08, "optB88-vdW": -0.02, "RPBE": 0.16, "range": "0.18 eV, of values near zero (0.10 eV without RPBE)", "signs": "too near zero to tell"}, "in_rev-vdW-DF2": {"bonded": "Si to 3 Si", "bonded_on_the_clean_face": "Si to 1 Mo and 4 Si", "bonds_to_the_slab_Å": {"Si1–Si(l)": [2.38, 2.39, 2.54]}, "bader_charge_e": 0.14, "work_function_eV": {"the_layer_alone": 4.62, "with_it": 4.78}, "wavenumbers_cm-1": "189 262 279", "structure_Å": "Si1 0.00 0.00 3.02; Si(l) -0.43 1.47 1.00; Si(l) -1.81 -1.19 2.03; Si(l) 1.64 -1.49 2.13"}, "doubts": ["Some of these results are doubtful; see the notes after them."], "notes_on_the_results": {"doubts": ["Si* moves distant atoms of the slab or the layer by up to 0.55 Å, so its energy may include a change of the face itself."]}, "run_times": ["a search for a fragment's layers with the learned potential PET-MAD (113 atoms): 2,237 s on 16 vCPUs (AMD EPYC).", "anneals by molecular dynamics, and relaxations with a learned potential, and not DFT (105 atoms): 147 s on one shared H100.", "relaxations with a learned potential, and not DFT, 2 runs (105 to 106 atoms): 1 to 8 s each on one shared H100.", "rev-vdW-DF2 relaxation of a slab in our DFT code, 9 runs (105 to 106 atoms): 83 to 159 s each on 16 vCPUs (AMD EPYC, Intel Xeon).", "rev-vdW-DF2 single point on a slab in our DFT code, with a search for lower electronic states, 5 runs (105 to 106 atoms): 25 to 342 s each on 16 vCPUs (AMD EPYC, Intel Xeon).", "a search for a fragment's poses with the learned potential PET-MAD (106 atoms): 185 s on 16 vCPUs (AMD EPYC).", "r²SCAN+rVV10 single point on a slab in our DFT code, with a search for lower electronic states, 3 runs (105 to 106 atoms): 116 to 221 s each on 16 vCPUs (AMD EPYC, Intel Xeon).", "optB88-vdW single point on a slab in our DFT code, with a search for lower electronic states, 3 runs (105 to 106 atoms): 30 to 62 s each on 16 vCPUs (AMD EPYC, Intel Xeon).", "RPBE single point on a slab in our DFT code, with a search for lower electronic states, 3 runs (105 to 106 atoms): 24 to 71 s each on 16 vCPUs (AMD EPYC, Intel Xeon).", "rev-vdW-DF2 force constants of an adsorbate by finite differences in our DFT code (106 atoms): 114 s on 16 vCPUs (Intel Xeon)."]}